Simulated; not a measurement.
{"formula": "YCuMnTe3", "space_group": "Cmcm", "property": "dielectric response", "method": {"name": "r²SCAN+rVV10 finite displacements for the vibrations and the Born charges, by forces and Berry phases, and PBEsol+U (U = 3.9 eV on Mn) perturbation theory for the electronic permittivity, at 0 K, in its magnetic order", "program": "dft", "known_error": "In our tests on magnetic insulators, nearly all with a U, PBEsol's electronic permittivity on its own structures was typically 17% above the measured one (17 crystals, whose mean errors ran from 5 to 40%), and in CrN, where it stood in as it does here, both permittivities were about 35% above those of one measured film, but no tested crystal was made of layers or chains."}, "notes": ["The remaining notes are on the crystal's structure and ground state.", "The ground state's two gaps alone don't show whether spin–orbit coupling has inverted the bands.", "Without a U, the gap in r²SCAN+rVV10 of a compound with moments on an open d shell can be several times too narrow.", "With spin–orbit coupling a gap in r²SCAN+rVV10 is usually too narrow, unless the bands are inverted, so it needn't be nearer the real one than the gap without.", "r²SCAN+rVV10 can choose the wrong magnetic order, or give one to a crystal that really has none."], "caution": "Some of these results are doubtful; see the notes after them.", "values": {"static_permittivity": null, "electronic_permittivity": null, "ionic_permittivity": null, "refractive_index": null, "principal_refractive_indices": null, "birefringence": null, "reflectance_below_the_gap": null, "electronic_polarisability_Å3_per_formula_unit": null, "static_permittivity_tensor": null, "electronic_permittivity_tensor": null, "born_charges_e": null, "infrared_active_frequencies_cm-1": null, "permittivity_that_each_adds": null, "other_optical_frequencies_cm-1": null, "highest_polar_longitudinal_frequency_cm-1": null}, "structure": {"cell": {"a": 4.131, "b": 14.502, "c": 11.302}, "sites": [["Y", "4a", 0, 0, 0], ["Cu", "4c", 0, 0.479, 0.25], ["Mn", "4c", 0, 0.8669, 0.25], ["Te", "4c", 0, 0.0857, 0.25], ["Te", "8f", 0, 0.3527, 0.0742]], "relaxed_in": "r²SCAN+rVV10", "starting_structure": "a calculated one from the Open Quantum Materials Database"}, "ground_state": {"method": "r²SCAN+rVV10", "program": "dft", "energy_above_hull_meV_per_atom": 83, "magnetic_order": "antiferromagnetic"}, "notes_on_the_results": {"notes": ["Perturbation theory here doesn't take r²SCAN with spin, so the electronic permittivity is PBEsol+U's, on the same structure. HSE06 gave no electronic permittivity. The response to a field didn't converge with the k-points of our usual mesh, and no finer one was run. So PBEsol stood in for HSE06, with a U of 3.9 eV on Mn. In our tests PBEsol+U's value was 8 to 34% above HSE06's in seven magnets, and 81% in one with a narrow gap, so it doesn't compare well with another crystal's in HSE06.", "The numbers that follow are only as calculated, and are too unsure to count as results. In PBEsol+U the least direct gap is only 0.24 eV, under our limit of 0.3 eV, below which the response to a field may not be converged.", "Electronic permittivity ε∞, with the ions held: 15.18 along a, 8.06 along b and 11.48 along c, with a mean of 11.57. Well below the gap and above the vibrations, the mean gives a refractive index of 3.402, and the birefringence is 1.057. Light that passes straight through the layers has indices of 3.388 and 3.896, which differ by 0.508.", "Born charges in e, as means over directions: Y +3.89 (principal values +1.48, +4.67 and +5.53), Cu +0.14, Mn +2.31 (principal values +1.15, +1.96 and +3.83), Te1 −1.79 (principal values −3.26, −1.05 and −1.04), Te2 −2.28 (principal values −3.76, −2.18 and −0.90).", "Static permittivity, with the ions free and the cell held: 28.5 along a, 9.48 along b and 21.7 along c, with a mean of 19.9. For a field straight across the layers the static permittivity is 9.48. Of the 8.32 that the ions add to the mean permittivity, 2.86 comes from the vibration at 130 cm⁻¹ (kinetic energy 43% Y, 32% Te and 22% Mn), 2.03 from that at 142 cm⁻¹ (60% Mn and 30% Te) and 1.90 from that at 111 cm⁻¹ (73% Y and 20% Te). The lowest vibration that adds 0.1 or more is at 60 cm⁻¹ (70% Te and 20% Cu), and adds 0.35. The polar vibrations' mean frequency, weighted by what each adds and taken over inverse squares, is 112 cm⁻¹.", "Optical vibrations at Γ, without the longitudinal shift, run from 36 to 199 cm⁻¹, and number 33. The lowest optical vibration's kinetic energy is 68% Te and 29% Y, and the highest one's 46% Mn, 38% Y and 15% Te. With the field that a long polar wave brings, the highest frequency in any direction is 205 cm⁻¹, and that vibration's kinetic energy is 42% Mn, 42% Cu and 13% Te.", "Spin–orbit coupling may invert the bands, and these values, which leave it out, could then be far off.", "A comparison in PBEsol, with a U of 3.9 eV on Mn, without dispersion forces, on the crystal relaxed again, gave no result. In PBEsol+U the least direct gap is only 0.23 eV, under our limit of 0.3 eV, below which the response to a field may not be converged. That relaxation, and any run in PBEsol with phonons or Berry phases, count in this record's times, but not in its values."]}, "run_times": {"this_property": ["r²SCAN+rVV10 finite-difference Γ-point phonons with their ground state (12 atoms, 108 k-points, spin-polarised): 11 min on 16 vCPUs (Intel Xeon).", "r²SCAN+rVV10 single point with Berry-phase polarisation, 16 runs (12 atoms, 324 k-points, spin-polarised): 37 s to 2.8 min each on 16 vCPUs, summing to 25 min.", "HSE06 single point (12 atoms, 24 k-points, spin-polarised): 1.9 min on 16 vCPUs (Intel Xeon).", "HSE06 DFPT permittivity and Born charges with their ground state (12 atoms, 24 k-points, spin-polarised): 38 min on 32 vCPUs (Intel Xeon).", "PBEsol+U single point, 8 runs (12 atoms, spin-polarised): from 16 s (20 k-points, light settings) to 2.0 min (160 k-points) on 4 vCPUs (Intel Xeon), summing to 5.0 min.", "PBEsol+U search for the lowest filling of the orbitals, 3 runs (12 atoms, 10 k-points, spin-polarised, light settings): 23 to 27 s each on 4 vCPUs (Intel Xeon), summing to 74 s.", "PBEsol+U single point with band energies, 2 runs (12 atoms, 108 k-points, bands at 100 k-points, spin-polarised): 46 to 71 s each on 16 vCPUs (Intel Xeon).", "PBEsol+U single point with band energies, 3 runs (12 atoms, 108 k-points, spin-polarised): from 56 s (bands at 7 k-points) to 60 s (bands at 8 k-points) on 4 vCPUs (Intel Xeon), summing to 2.9 min.", "PBEsol+U DFPT permittivity and Born charges with their ground state (12 atoms, 108 k-points, 300-point k-mesh for the density and further k-points of its own for the field's response, spin-polarised): 6.4 min on 32 vCPUs (Intel Xeon).", "PBEsol+U relaxation, 2 runs (12 atoms, spin-polarised): 22 s (108 k-points, 2 steps) and 33 s (81 k-points, 8 steps) on 16 vCPUs (Intel Xeon).", "Together these used 35 vCPU-hours."]}}